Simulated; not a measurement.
{"formula": "Ni(VO)2(PO4)2", "space_group": "P2_1/c", "property": "dielectric response", "method": {"name": "r²SCAN+U (U = 2.4 eV on Ni and 1 eV on V) finite displacements for the vibrations and the Born charges, by forces and Berry phases, and HSE06 perturbation theory for the electronic permittivity, at 0 K, in its magnetic order", "program": "dft", "known_error": "In our tests of this method on magnetic insulators in which HSE06 gave a value, most of them with a U, the electronic permittivity was typically 5% from the measured one (12 crystals, whose mean errors reached 10%), and the static one typically 7% (15, many measured at room temperature, whose mean errors reached 21%)."}, "notes": ["Perturbation theory here doesn't take r²SCAN with spin, so the electronic permittivity is HSE06's, on the same structure.", "The indices and the reflectance, at normal incidence, hold well below the gap and above the vibrations, and the polarisability is by Clausius and Mossotti's relation. A single permittivity is a mean over directions, and the single index and the reflectance follow from the mean electronic permittivity. The principal indices are listed lowest first, and the birefringence is their spread.", "Tensors have x along a and y in the plane of a and b, and a Born tensor is that of the atom at its site's listed position, with a row for each direction of the field. An element's sites are numbered in the structure's order.", "The listed frequencies are harmonic, at Γ and transverse, with each degenerate set given once. Stability away from Γ wasn't calculated.", "The remaining notes are on the crystal's structure and ground state.", "In our tests on oxides, the gap in r²SCAN with a U missed measured ones by 0.5 eV on average, and was about as often too wide as too narrow.", "r²SCAN+U can choose the wrong magnetic order, or give one to a crystal that really has none."], "values": {"static_permittivity": 8.62, "electronic_permittivity": 3.63, "ionic_permittivity": 4.99, "refractive_index": 1.91, "principal_refractive_indices": [1.824, 1.867, 2.02], "birefringence": 0.196, "reflectance_below_the_gap": 0.097, "electronic_polarisability_Å3_per_formula_unit": 18.9, "static_permittivity_tensor": [[8.89, 0, 1.27], [0, 6.87, 0], [1.27, 0, 10.1]], "electronic_permittivity_tensor": [[3.59, 0, 0.22], [0, 3.33, 0], [0.22, 0, 3.98]], "born_charges_e": [{"site": "Ni", "mean": 2.24, "tensor": [[1.94, 0.19, -0.13], [0.19, 2.42, -0.46], [0.19, 0.24, 2.36]]}, {"site": "V", "mean": 4.49, "tensor": [[4.38, -0.09, 0.64], [-0.33, 3.55, -0.31], [0.38, -0.39, 5.54]]}, {"site": "P", "mean": 4.46, "tensor": [[4.93, 0.52, 0.03], [-0.18, 4.21, 0.06], [0.16, 0.24, 4.26]]}, {"site": "O1", "mean": -2.06, "tensor": [[-3.06, -0.7, 0.08], [-0.79, -1.94, -0.28], [-0.06, -0.2, -1.2]]}, {"site": "O2", "mean": -1.97, "tensor": [[-1.25, 0.1, 0.42], [-0.06, -2.46, -0.73], [0.36, -0.93, -2.19]]}, {"site": "O3", "mean": -1.98, "tensor": [[-1.02, -0.27, -0.71], [-0.2, -0.95, 0.08], [-0.49, -0.4, -3.97]]}, {"site": "O4", "mean": -2.01, "tensor": [[-1.09, -0.18, -0.06], [-0.01, -2.36, -1.16], [0, -1.62, -2.57]]}, {"site": "O5", "mean": -2.06, "tensor": [[-3.87, -0.81, -0.33], [-0.56, -1.26, -0.08], [-0.45, -0.19, -1.06]]}], "infrared_active_frequencies_cm-1": [111, 145, 163, 164, 184, 185, 192, 211, 220, 240, 244, 245, 262, 274, 276, 302, 306, 333, 350, 357, 360, 373, 374, 396, 423, 428, 430, 462, 479, 557, 570, 608, 617, 630, 633, 792, 896, 966, 975, 995, 1001, 1045, 1050, 1138, 1146], "permittivity_that_each_adds": [0.0, 0.04, 0.01, 0.0, 0.15, 0.01, 0.36, 0.01, 0.16, 0.0, 0.03, 0.16, 0.05, 0.02, 0.01, 0.09, 0.03, 0.01, 0.02, 0.15, 0.48, 0.47, 0.0, 0.07, 0.51, 0.51, 0.01, 0.06, 0.08, 0.01, 0.01, 0.05, 0.0, 0.03, 0.0, 0.57, 0.0, 0.16, 0.14, 0.27, 0.0, 0.01, 0.1, 0.08, 0.05], "other_optical_frequencies_cm-1": [106, 124, 147, 154, 163, 190, 196, 212, 216, 253, 254, 267, 272, 273, 307, 327, 336, 341, 365, 369, 395, 417, 424, 429, 462, 480, 563, 563, 618, 626, 627, 651, 798, 895, 961, 996, 1018, 1020, 1044, 1062, 1067, 1100], "highest_polar_longitudinal_frequency_cm-1": 1212}, "structure": {"cell": {"a": 6.331, "b": 7.277, "c": 7.358, "beta": 89.92}, "sites": [["Ni", "2a", 0, 0, 0], ["V", "4e", 0.2568, 0.22, 0.3298], ["P", "4e", 0.2516, 0.6232, 0.127], ["O", "4e", 0.0585, 0.7469, 0.6211], ["O", "4e", 0.2224, 0.0042, 0.794], ["O", "4e", 0.2287, 0.1596, 0.1141], ["O", "4e", 0.2615, 0.5088, 0.9542], ["O", "4e", 0.4454, 0.7458, 0.1467]], "relaxed_in": "r²SCAN+U (U = 2.4 eV on Ni and 1 eV on V)", "starting_structure": "a calculated one from the Materials Project"}, "ground_state": {"method": "r²SCAN+U", "program": "dft", "energy_above_hull_meV_per_atom": 0, "magnetic_order": "antiferromagnetic"}, "notes_on_the_results": {"notes": ["Of the 4.99 that the ions add to the mean permittivity, 0.57 comes from the vibration at 792 cm⁻¹ (kinetic energy 81% O and 17% V), 0.51 from that at 423 cm⁻¹ (49% O and 45% V) and 0.51 from that at 428 cm⁻¹ (77% O and 21% V). The lowest vibration that adds 0.1 or more is at 184 cm⁻¹ (61% Ni, 23% O and 14% V), and adds 0.15. The polar vibrations' mean frequency, weighted by what each adds and taken over inverse squares, is 347 cm⁻¹. That leaves out those under 184 cm⁻¹, which together add only 0.05.", "The lowest optical vibration's kinetic energy is 93% O, and the highest one's 66% O and 34% P.", "The structure's symmetry forbids piezoelectricity.", "For comparison, the crystal was relaxed again and calculated wholly in PBEsol, with a U of 6.2 eV on Ni and 2.4 eV on V. Its volume there is the same. Its gap on the k-mesh is then 1.67 eV. That gives a mean electronic permittivity of 4.25 and a static one of 9.72, with the lowest vibration at 96 cm⁻¹. That relaxation, and any run in PBEsol with phonons or Berry phases, count in this record's times, but not in its values."]}, "run_times": {"this_property": ["r²SCAN+U finite-difference Γ-point phonons with their ground state (60 atoms, 24 k-points, spin-polarised): 28 min on 16 vCPUs (AMD EPYC).", "r²SCAN+U single point with Berry-phase polarisation, 46 runs (60 atoms, 48 k-points, spin-polarised): 39 s to 3.1 min each on 16 vCPUs (AMD EPYC), summing to 96 min.", "HSE06 single point (60 atoms, 8 k-points, spin-polarised): 22 min on 16 vCPUs (AMD EPYC).", "HSE06 DFPT permittivity and Born charges with their ground state (60 atoms, 8 k-points, further k-points of its own for the field's response, spin-polarised): 22 min on 32 vCPUs (AMD EPYC).", "PBEsol+U single point, 3 runs (60 atoms, spin-polarised): from 14 s (18 k-points) to 25 s (60 k-points) on 16 vCPUs (AMD EPYC), summing to 57 s.", "PBEsol+U search for the lowest filling of the orbitals (60 atoms, 4 k-points, spin-polarised, light settings): 2.5 min on 4 vCPUs (AMD EPYC).", "PBEsol+U relaxation (60 atoms, 18 k-points, spin-polarised, 6 steps): 37 s on 16 vCPUs (AMD EPYC).", "PBEsol+U single point with band energies, 3 runs (60 atoms, 60 k-points, spin-polarised): from 47 s (bands at 30 k-points) to 58 s (bands at 46 k-points) on 16 vCPUs (AMD EPYC), summing to 2.7 min.", "PBEsol+U DFPT Γ-point phonons, permittivity and Born charges with their ground state (60 atoms, 24 k-points, further k-points of its own for the field's response, spin-polarised): 17 min on 16 vCPUs (AMD EPYC).", "Together these used 57 vCPU-hours."]}}